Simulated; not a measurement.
{"formula": "C9H8N2S", "space_group": "P4_3", "property": "electric field gradients and quadrupole couplings", "method": {"name": "r²SCAN+rVV10", "program": "dft", "known_error": "In our tests on 74 crystals, 83 quadrupole couplings of various elements lay typically 10% from the measured ones, and within 25% four times in five, though small ones can be far off."}, "notes": ["The gradients are for atoms at rest. Vzz is the tensor's principal value of largest size. A coupling is the size of eQVzz/h, for the isotope's tabulated quadrupole moment Q (Stone, IAEA, INDC(NDS)-0833, 2021). A site's number counts its element's sites in the structure's order.", "Our tests had no ²H, and no ¹⁴N in a molecule. Where water or a CH₃, NH₃ or NH₄ group turns, a measured coupling is an average, and can be far smaller.", "The remaining notes are on the crystal's structure and ground state.", "In a crystal of molecules, the gap in r²SCAN+rVV10 was typically 35 to 45% narrower than by G₀W₀ in our tests."], "caution": "Some of these results are doubtful; see the notes after them.", "structure": {"cell": {"a": 11.83, "c": 5.66}, "sites": [["C", "4a", -0.0031, 0.3384, 0.0079], ["C", "4a", 0.0026, 0.2108, 0.5964], ["C", "4a", 0.0764, 0.8143, 0.2707], ["C", "4a", 0.079, 0.7496, 0.4764], ["C", "4a", 0.077, 0.3645, 0.8336], ["C", "4a", 0.0782, 0.2995, 0.6266], ["C", "4a", 0.1566, 0.4578, 0.8677], ["C", "4a", 0.1682, 0.5182, 0.0718], ["C", "4a", 0.2927, 0.5751, 0.75], ["H", "4a", 0.0074, 0.612, 0.6687], ["H", "4a", 0.0048, 0.1612, 0.4352], ["H", "4a", 0.1357, 0.8829, 0.2459], ["H", "4a", 0.1404, 0.7678, 0.6136], ["H", "4a", 0.1246, 0.5095, 0.2381], ["H", "4a", 0.139, 0.3191, 0.4892], ["H", "4a", 0.307, 0.414, 0.4332], ["H", "4a", 0.3746, 0.6082, 0.4405], ["N", "4a", 0.2276, 0.4907, 0.6853], ["N", "4a", 0.3697, 0.6267, 0.614], ["S", "4a", 0.2696, 0.6214, 0.0402]], "relaxed_in": "r²SCAN+rVV10", "starting_structure": "a measured one from the Crystallography Open Database"}, "values": {"sites": {"C1": {"Vzz_1e21_V_per_m2": 2.79, "asymmetry": 0.17}, "C2": {"Vzz_1e21_V_per_m2": 3.01, "asymmetry": 0.14}, "C3": {"Vzz_1e21_V_per_m2": 3.13, "asymmetry": 0.02}, "C4": {"Vzz_1e21_V_per_m2": 3.0, "asymmetry": 0.16}, "C5": {"Vzz_1e21_V_per_m2": 2.53, "asymmetry": 0.49}, "C6": {"Vzz_1e21_V_per_m2": 2.77, "asymmetry": 0.17}, "C7": {"Vzz_1e21_V_per_m2": -1.87, "asymmetry": 0.42}, "C8": {"Vzz_1e21_V_per_m2": 1.97, "asymmetry": 0.92}, "C9": {"Vzz_1e21_V_per_m2": -1.63, "asymmetry": 0.66}, "H1": {"Vzz_1e21_V_per_m2": 2.87, "asymmetry": 0.07, "isotope": "2H", "quadrupole_coupling_size_MHz": 0.198, "highest_NQR_line_MHz": 0.152}, "H2": {"Vzz_1e21_V_per_m2": 2.87, "asymmetry": 0.06, "isotope": "2H", "quadrupole_coupling_size_MHz": 0.198, "highest_NQR_line_MHz": 0.152}, "H3": {"Vzz_1e21_V_per_m2": 2.88, "asymmetry": 0.06, "isotope": "2H", "quadrupole_coupling_size_MHz": 0.199, "highest_NQR_line_MHz": 0.152}, "H4": {"Vzz_1e21_V_per_m2": 2.87, "asymmetry": 0.06, "isotope": "2H", "quadrupole_coupling_size_MHz": 0.199, "highest_NQR_line_MHz": 0.152}, "H5": {"Vzz_1e21_V_per_m2": 2.96, "asymmetry": 0.1, "isotope": "2H", "quadrupole_coupling_size_MHz": 0.205, "highest_NQR_line_MHz": 0.159}, "H6": {"Vzz_1e21_V_per_m2": 2.89, "asymmetry": 0.05, "isotope": "2H", "quadrupole_coupling_size_MHz": 0.2, "highest_NQR_line_MHz": 0.152}, "H7": {"Vzz_1e21_V_per_m2": 3.03, "asymmetry": 0.19, "isotope": "2H", "quadrupole_coupling_size_MHz": 0.209, "highest_NQR_line_MHz": 0.167}, "H8": {"Vzz_1e21_V_per_m2": 3.73, "asymmetry": 0.17, "isotope": "2H", "quadrupole_coupling_size_MHz": 0.258, "highest_NQR_line_MHz": 0.205}, "N1": {"Vzz_1e21_V_per_m2": -5.67, "asymmetry": 0.86, "Vzz_axis": "at 56° to its shortest bond (to C)", "isotope": "14N", "quadrupole_coupling_size_MHz": 2.8, "highest_NQR_line_MHz": 2.71}, "N2": {"Vzz_1e21_V_per_m2": -8.5, "asymmetry": 0.36, "Vzz_axis": "at 87° to the line to its nearest atom, an H", "isotope": "14N", "quadrupole_coupling_size_MHz": 4.2, "highest_NQR_line_MHz": 3.53}, "S": {"Vzz_1e21_V_per_m2": 17.1, "asymmetry": 0.75, "isotope": "33S", "quadrupole_coupling_size_MHz": 28.6, "highest_NQR_line_MHz": 15.6}}}, "ground_state": {"method": "r²SCAN+rVV10", "program": "dft", "energy_above_hull_meV_per_atom": 196, "magnetic_order": "none"}, "notes_on_the_results": {"notes": ["By Löwdin's projections, N1's p orbital along the axis of Vzz holds 1.53 electrons, and the two across it 1.23 each on average; N2's p orbital along the axis of Vzz holds 1.69 electrons, and the two across it 1.28 each on average. These counts move charge from anions to cations, so they compare only between sites with like neighbours, and to about 0.03 electron. In our tests such counts followed large changes of a gradient, but not always those of about 10%.", "Where the asymmetry is near 1, Vzz's sign and axis say little.", "The remaining notes are on the crystal's structure and ground state.", "Its volume ends 6% smaller than in the measured structure from which it began. The calculation leaves out thermal and zero-point expansion."]}, "run_times": {"this_property": ["r²SCAN+rVV10 single point with electric field gradients (80 atoms, 72 k-points): 19 s on 16 vCPUs (AMD EPYC).", "r²SCAN+rVV10 single point (80 atoms, 72 k-points): 28 s on 16 vCPUs (AMD EPYC).", "Together these used 13 vCPU-minutes."]}}